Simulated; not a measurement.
{"formula": "KBiP2Se6", "space_group": "P2_1", "property": "refractive index and optical absorption", "method": {"name": "r²SCAN+rVV10 by independent particles, moved to HSE06's gap, without excitons, local fields, phonons or spin–orbit coupling", "program": "dft", "known_error": "In our tests on 54 crystals with direct gaps over 1.2 eV, it missed the refractive index measured below the gap by 3% on average, while Abbe numbers were about a quarter too high, and absorption near the edge was often only half the measured."}, "notes": ["If p, d or f levels of Bi form a band edge, spin–orbit coupling mixes them, which can brighten a weak or forbidden transition, though not one that parity forbids.", "The onsets share the error of HSE06's gap. In our tests on 56 compounds of Tl, Pb or Bi, HSE06 without spin–orbit coupling missed the measured gap by 0.5 eV on average, and was usually too wide.", "Coordinates of k are in the reciprocal axes of the conventional cell.", "The remaining notes are on the crystal's structure and ground state.", "Without spin–orbit coupling, the gap in r²SCAN+rVV10 of a compound of Pb, Bi or Po can be far wider than the real one, as it is in PbTe and Bi₂Te₃.", "With spin–orbit coupling a gap in r²SCAN+rVV10 is usually too narrow, so it needn't be nearer the real one than the gap without."], "caution": "Some of these results are doubtful; see the notes after them.", "structure": {"cell": {"a": 6.931, "b": 7.632, "c": 10.211, "beta": 91.35}, "sites": [["K", "2a", 0.1958, 0, 0.4968], ["Bi", "2a", 0.2898, 0.763, 0.9788], ["P", "2a", 0.1898, 0.2887, 0.8215], ["P", "2a", 0.3017, 0.5095, 0.6975], ["Se", "2a", 0.0777, 0.6939, 0.2652], ["Se", "2a", 0.0853, 0.7149, 0.7261], ["Se", "2a", 0.1463, 0.41, 0.0177], ["Se", "2a", 0.3353, 0.4206, 0.5021], ["Se", "2a", 0.4268, 0.0945, 0.8228], ["Se", "2a", 0.4373, 0.1003, 0.1904]], "relaxed_in": "r²SCAN+rVV10", "starting_structure": "a measured one from the Crystallography Open Database"}, "values": {"refractive_index_at_long_wavelengths": 2.82, "electronic_permittivity": 7.94, "refractive_index_at_589_nm": 3.18, "refractive_index_at_589_nm_by_polarisation": {"at 19° from a": 3.12, "along b": 3.2, "at 20° from c": 3.21}, "birefringence_at_long_wavelengths": 0.081, "birefringence_at_589_nm": 0.092, "abbe_number": null, "onset_of_direct_absorption_at_1_per_μm_eV": 2.67, "onset_above_band_gap_eV": 0.15, "onset_of_direct_absorption_at_10_per_μm_eV": 2.81, "direct_absorption_at_589_nm_per_μm": 0, "efficiency_of_an_ideal_solar_cell_0.5_μm_thick_by_direct_absorption_percent": 8.8}, "measured": ["The measured optical gap is 1.3 eV, at 298 K, by diffuse reflectance, taken here to be of the form with space group P2_1 (Breshears and Kanatzidis).", "A measured optical gap includes the effect of vibrations, which usually narrow it, by as much as 1 eV in the widest gaps. The exciton's binding lowers it too, and only some calculations include that. It can lie above a calculated one where the gap is indirect or forbidden, or where it is read from a Tauc plot, which depends on the kind of transition that is assumed."], "ground_state": {"method": "r²SCAN+rVV10", "program": "dft", "energy_above_hull_meV_per_atom": 0, "magnetic_order": "none"}, "notes_on_the_results": {"notes": ["Every transition is moved up by 0.49 eV, which makes the least direct gap 2.64 eV, as in HSE06. The band gap in HSE06 is 2.52 eV, and without phonons nothing is absorbed between the two.", "The transition across r²SCAN+rVV10's least direct gap, at the zone-boundary point k = (0.5, 0, 0), is weak: its Kane energy 2|p|²/m is 0.10 eV, as a mean over polarisations. The first transition at that point whose mean Kane energy is 1 eV or more lies 1.23 eV higher.", "The polarisations' onsets lie close together: their spread, from where one reaches 1 per μm to where all do, is 0.02 eV.", "Up to 10 eV, the mean ε₂, smoothed by 0.1 eV, has peaks of 13 at 3.8 eV and 6.2 at 8.3 eV.", "The mean index rises by 0.4407 from 656 to 486 nm, for an Abbe number of 4.9, which doesn't count, since the crystal absorbs at or near those wavelengths.", "Sunlight (AM1.5G) offers 5.9 mA/cm² above the band gap of 2.52 eV, of which a film 500 nm thick on a mirror, with no reflection at its front, absorbs 4.3 by direct transitions. With only the radiative loss of a perfect absorber with that gap, a film's efficiency would be 8.8%.", "Spin–orbit coupling, which is left out, narrows the least direct gap by 0.76 eV, and may move the onsets by as much. The absorption at 589 nm could then be much stronger. A solar cell's efficiency could be far from this one."]}, "run_times": {"this_property": ["HSE06 single point with band energies (20 atoms, 24 k-points, bands at 5 k-points): 51 s on 32 vCPUs (AMD EPYC).", "r²SCAN+rVV10 single point with independent-particle optics, 2 runs (20 atoms, 36 k-points): 40 s (1 k-point for the optics, 36 empty bands) and 6.7 min (97 empty bands, k·p interpolation between the k-points) on 16 vCPUs.", "Together these used 2.4 vCPU-hours."]}}